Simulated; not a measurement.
{"formula": "MnFeCrO4", "space_group": "P4_122", "property": "relaxed structure and formation energy", "method": {"name": "r²SCAN+U (U = 1.7 eV on Mn, 2.5 eV on Fe and 1 eV on Cr)", "program": "dft", "known_error": "On oxides and halides with a U in our tests, it missed measured formation enthalpies by 0.03 eV per atom and volumes by 1% on average. Its competing phases and elements may have used any of our builds. Put on one zero, their energies agreed within 0.13 meV per atom in nine of ten, but about one magnetic run in fifty ended in another state."}, "notes": ["A learned potential took the relaxation's first steps, and DFT finished it. No distortion of lower symmetry was looked for, except any that an order of spins or orbitals brings, so the crystal may be unstable against one.", "The hull is built from a list of measured and predicted phases of these elements, in the same method. Most of those were relaxed by a learned potential and then loosely by DFT, which in a few left the potential's cell as it was.", "The energies of the metals with a U, and of O₂, F₂ and Cl₂, each have a shift that is fitted to measured formation enthalpies.", "A label such as O1 counts that element's sites, in the structure's order.", "The formation energy is relative to Mn's fitted energy, Fe's fitted energy, Cr's fitted energy and O₂'s fitted energy.", "Our list of phases has no other structure of this formula, so none was compared.", "In our tests on oxides, the gap in r²SCAN with a U missed measured ones by 0.5 eV on average, and was about as often too wide as too narrow.", "r²SCAN+U can choose the wrong magnetic order, or give one to a crystal that really has none."], "values": {"formation_energy_eV_per_atom": -2.082, "energy_above_hull_meV_per_atom": 0, "band_gap_eV": 1.8, "gap_is_direct": false, "least_direct_gap_eV": 1.84, "density_g_per_cm3": 4.91, "volume_Å3_per_atom": 10.95, "magnetic_order": "ferrimagnetic", "kind_of_order_is_decided_in_this_method": true, "net_moment_μB_per_formula_unit": 3.0, "dimensions_of_bonding": 3, "is_polar": false, "nearest_neighbours_Å": {"Cr–O": 2.0, "Mn–O": 2.02, "Fe–O": 2.03}, "neighbours": {"Mn": "4 O (2 at 2.02 and 2 at 2.03 Å) [MnO₄ tetrahedron]", "Fe": "6 O (2 at 2.03 and 4 at 2.04 Å) [FeO₆ octahedron, angles 83 to 98°]", "Cr": "6 O (4 at 2.00 and 2 at 2.01 Å) [CrO₆ octahedron, angles 82 to 96°]", "O1": "1 Cr at 2.00 Å, 1 Mn at 2.02 Å and 2 Fe at 2.04 Å", "O2": "2 Cr at 2.00 and 2.01 Å, 1 Mn at 2.03 Å and 1 Fe at 2.03 Å"}, "shortest_distances_of_other_pairs_Å": {"Fe–Cr": 3.0, "Cr–Cr": 3.01, "Fe–Fe": 3.01, "Mn–Cr": 3.51, "Mn–Fe": 3.51, "Mn–Mn": 3.66}, "lowest_mixture_of_other_formulas": [{"formula": "MnCr2O4", "space_group": "Fd-3m", "share_of_atoms": 0.5, "formation_energy_eV_per_atom": -2.337, "structure_is_from": "the Materials Project"}, {"formula": "MnFe2O4", "space_group": "Fd-3m", "share_of_atoms": 0.5, "formation_energy_eV_per_atom": -1.826}], "energy_above_that_mixture_meV_per_atom": 0}, "measured": ["Measured on MnFeCrO4 (spinel, Fd-3m): saturation moment per atom 0.03 μB.", "Measured on MnFeCrO4 (spinel, Fd-3m): saturation moment per atom 0.0357 μB (4 K)."], "structure": {"cell": {"a": 6.004, "c": 8.502}, "sites": [["Mn", "4c", 0.2521, 0.2521, 0.375], ["Fe", "4a", 0, 0.251, 0], ["Cr", "4b", 0.5, 0.2491, 0], ["O", "8d", 0.0249, 0.2532, 0.7606], ["O", "8d", 0.2538, 0.4741, 0.9847]], "relaxed_in": "r²SCAN+U (U = 1.7 eV on Mn, 2.5 eV on Fe and 1 eV on Cr)", "before_relaxation": {"source": "a calculated one from the Open Quantum Materials Database", "space_group": "P4_122", "cell": {"a": 6.04, "c": 8.508}, "sites": [["Mn", "4c", 0.2526, 0.2526, 0.375], ["Fe", "4a", 0, 0.2486, 0], ["Cr", "4b", 0.5, 0.2494, 0], ["O", "8d", 0.026, 0.2507, 0.7621], ["O", "8d", 0.2507, 0.4715, 0.9866]]}}, "notes_on_the_results": {"notes": ["Through its 4 O, Mn shares corners with 6 Fe and 6 Cr. Through its 6 O, Fe shares edges with 2 Fe and 4 Cr, and corners with 6 Mn. Through its 6 O, Cr shares edges with 4 Fe and 2 Cr, and corners with 6 Mn.", "Occupations of the d shells' natural orbitals, out of 1 for each spin, with U = 1 eV on Cr and 2.5 eV on Fe and 1.7 eV on Mn: Mn, majority 0.99 × 2, 0.98 × 3 and minority 0.08 × 3, 0.04 × 2; Fe, majority 1.00 × 3, 0.99 × 2 and minority 0.28 × 2, 0.10, 0.09, 0.08; Cr, majority 0.98 × 3, 0.33, 0.32 and minority 0.23 × 2, 0.08 × 3.", "The band gap is indirect, from X to M. Both edges of the gap belong to the majority spin. The least direct gap within one spin lies at X."]}, "run_times": {"relaxation_and_ground_state": ["The learned potential PET-OMat, first guess at the structure, which DFT may not use (28 atoms): 14 s on 4 vCPUs (AMD EPYC).", "r²SCAN+U single point, 13 runs (28 atoms, spin-polarised): from 25 s (36 k-points, light settings) to 45 s (36 k-points) on 4 vCPUs (AMD EPYC), summing to 7.4 min.", "r²SCAN+U single point, 51 runs (spin-polarised): from 8 s (28 atoms, 36 k-points, light settings) to 25 s (28 atoms, 108 k-points) on 16 vCPUs (AMD EPYC), summing to 13 min.", "r²SCAN+U relaxation, 3 runs (28 atoms, 36 k-points, spin-polarised): from 22 s (5 steps) to 35 s (6 steps) on 16 vCPUs (AMD EPYC), summing to 87 s.", "r²SCAN+U search for the lowest filling of the orbitals (28 atoms, 8 k-points, spin-polarised, light settings): 12 min on 4 vCPUs (AMD EPYC).", "r²SCAN+U single point with band energies, 2 runs (28 atoms, 108 k-points, spin-polarised): 42 s (bands at 38 k-points) and 55 s (bands at 65 k-points) on 16 vCPUs (AMD EPYC).", "Together these used 5.6 vCPU-hours."]}}